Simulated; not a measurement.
{"formula": "Sc4Mg5Ag2", "space_group": "P2/m", "property": "electric field gradients and quadrupole couplings", "method": {"name": "r²SCAN", "program": "dft", "known_error": "In our tests on 74 crystals, 83 quadrupole couplings of various elements lay typically 10% from the measured ones, and within 25% four times in five, though small ones can be far off."}, "notes": ["The gradients are for atoms at rest. Vzz is the tensor's principal value of largest size. A coupling is the size of eQVzz/h, for the isotope's tabulated quadrupole moment Q (Stone, IAEA, INDC(NDS)-0833, 2021). A site's number counts its element's sites in the structure's order."], "caution": "Some of these results are doubtful; see the notes after them.", "structure": {"cell": {"a": 7.665, "b": 3.25, "c": 9.916, "beta": 92.7}, "sites": [["Sc", "2m", 0.2566, 0, 0.5525], ["Sc", "2m", 0.3413, 0, 0.1231], ["Mg", "1b", 0, 0.5, 0], ["Mg", "2n", 0.0588, 0.5, 0.3076], ["Mg", "2n", 0.3066, 0.5, 0.8371], ["Ag", "2n", 0.4365, 0.5, 0.3602]], "relaxed_in": "r²SCAN", "starting_structure": "a calculated one from the Alexandria database"}, "values": {"sites": {"Sc1": {"Vzz_1e21_V_per_m2": 0.85, "asymmetry": 0.22, "Vzz_axis": "at 76° to its shortest bond (to Ag)", "isotope": "45Sc", "quadrupole_coupling_size_MHz": 4.52, "highest_NQR_line_MHz": 0.964}, "Sc2": {"Vzz_1e21_V_per_m2": 1.12, "asymmetry": 0.48, "Vzz_axis": "at 88° to its shortest bond (to Ag)", "isotope": "45Sc", "quadrupole_coupling_size_MHz": 5.95, "highest_NQR_line_MHz": 1.24}, "Mg1": {"Vzz_1e21_V_per_m2": -2.55, "asymmetry": 0.16, "isotope": "25Mg", "quadrupole_coupling_size_MHz": 12.3, "highest_NQR_line_MHz": 3.67}, "Mg2": {"Vzz_1e21_V_per_m2": -1.37, "asymmetry": 0.45, "isotope": "25Mg", "quadrupole_coupling_size_MHz": 6.59, "highest_NQR_line_MHz": 1.9}, "Mg3": {"Vzz_1e21_V_per_m2": -1.22, "asymmetry": 0.48, "isotope": "25Mg", "quadrupole_coupling_size_MHz": 5.87, "highest_NQR_line_MHz": 1.69}, "Ag": {"Vzz_1e21_V_per_m2": 8.14, "asymmetry": 0.74}}}, "ground_state": {"method": "r²SCAN", "program": "dft", "energy_above_hull_meV_per_atom": 65, "magnetic_order": "none"}, "notes_on_the_results": {"notes": ["At Mg1, Mg2, Mg3 and Ag, a coarser mesh of k-points may change the gradient by up to a quarter, or by 0.04 × 10²¹ V/m² where it is small."]}, "run_times": {"this_property": ["r²SCAN single point with electric field gradients, 2 runs (11 atoms): 11 s (360 k-points) and 19 s (780 k-points) on 16 vCPUs (AMD EPYC)."]}}